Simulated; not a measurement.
{"formula": "Ca3Cr2O8", "space_group": "C2", "property": "electronic permittivity and Born charges", "method": {"name": "HSE06 perturbation theory, with the ions held, on the structure from r²SCAN+U (U = 1 eV on Cr), in its magnetic order", "program": "dft", "known_error": "In our tests of HSE06 on 15 magnetic insulators, beside four in which it gave no value or didn't finish, the electronic permittivity was typically 6% from the measured one, and no crystal's mean error was much over 10%, except in two compounds of Eu, whose values were 20 and 51% too high."}, "notes": ["The indices and the reflectance, at normal incidence, hold well below the gap and above the vibrations, and the polarisability is by Clausius and Mossotti's relation. A single permittivity is a mean over directions, and the single index and the reflectance follow from the mean electronic permittivity. The principal indices are listed lowest first, and the birefringence is their spread.", "Tensors have x along a and y in the plane of a and b, and a Born tensor is that of the atom at its site's listed position, with a row for each direction of the field. An element's sites are numbered in the structure's order.", "The structure's stability wasn't tested in HSE06.", "The remaining notes are on the crystal's structure and ground state.", "r²SCAN+U can choose the wrong magnetic order, or give one to a crystal that really has none.", "With a U, an order of the d orbitals can distort a crystal far more than it really does."], "caution": "Some of these results are doubtful; see the notes after them.", "structure": {"cell": {"a": 9.536, "b": 5.368, "c": 7.102, "beta": 116.85}, "sites": [["Ca", "2a", 0, 0, 0], ["Ca", "4c", 0.1988, 0.0576, 0.5973], ["Cr", "4c", 0.0971, 0.5557, 0.7893], ["O", "4c", 0.0063, 0.2774, 0.7061], ["O", "4c", 0.0418, 0.7818, 0.321], ["O", "4c", 0.1734, 0.6197, 0.0471], ["O", "4c", 0.2401, 0.5942, 0.7087]], "relaxed_in": "r²SCAN+U (U = 1 eV on Cr)", "starting_structure": "a guess, made by putting other elements into another crystal's structure, and relaxing or resizing it with learned potentials"}, "values": {"electronic_permittivity": 3.82, "refractive_index": 1.96, "principal_refractive_indices": [1.938, 1.964, 1.964], "birefringence": 0.026, "reflectance_below_the_gap": 0.104, "electronic_polarisability_Å3_per_formula_unit": 18.8, "electronic_permittivity_tensor": [[3.76, 0, -0.01], [0, 3.86, 0], [-0.01, 0, 3.85]], "born_charges_e": [{"site": "Ca1", "mean": 2.49, "tensor": [[2.79, 0, 0.07], [0, 2.8, 0], [-0.13, 0, 1.88]]}, {"site": "Ca2", "mean": 2.91, "tensor": [[2.61, 0.2, -0.02], [-0.2, 2.67, 0.05], [0.07, 0.21, 3.46]]}, {"site": "Cr", "mean": 3.65, "tensor": [[3.36, 0.25, -0.08], [0.02, 3.78, -0.03], [-0.15, -0.21, 3.82]]}, {"site": "O1", "mean": -1.99, "tensor": [[-1.46, -0.73, -0.26], [-0.7, -3.0, -0.56], [-0.18, -0.4, -1.51]]}, {"site": "O2", "mean": -1.98, "tensor": [[-1.82, -0.72, -0.31], [-0.78, -2.34, -0.61], [-0.4, -0.75, -1.78]]}, {"site": "O3", "mean": -1.82, "tensor": [[-1.05, 0.08, 0.09], [0.02, -1.13, -0.31], [0.13, -0.34, -3.27]]}, {"site": "O4", "mean": -2.02, "tensor": [[-3.04, -0.2, 0.54], [-0.27, -1.37, 0.2], [0.59, 0.29, -1.66]]}]}, "ground_state": {"method": "r²SCAN+U", "program": "dft", "energy_above_hull_meV_per_atom": 52, "magnetic_order": "ferromagnetic"}, "notes_on_the_results": {"notes": ["Where the gap without exact exchange is narrow or closed, as it is here, HSE06's electronic permittivity can be far off.", "The remaining notes are on the crystal's structure and ground state.", "The crystal's relaxation began in space group R-3m with 13 atoms in the primitive cell, and didn't keep that symmetry.", "In our tests on oxides of tetravalent or pentavalent Cr, so narrow a gap in r²SCAN with a U was typically a quarter of HSE06's. So it may be several times too narrow, though the only one that we could set against measurement was too wide."]}, "run_times": {"this_property": ["HSE06 single point (13 atoms, 48 k-points, spin-polarised): 2.7 min on 16 vCPUs (Intel Xeon).", "HSE06 DFPT permittivity and Born charges with their ground state (13 atoms, 48 k-points, further k-points of its own for the field's response, spin-polarised): 6.3 min on 32 vCPUs (Intel Xeon).", "Together these used 4.1 vCPU-hours."]}}